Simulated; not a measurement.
{"formula": "PuOSe", "space_group": "P4/nmm", "property": "refractive index and optical absorption", "method": {"name": "r²SCAN by independent particles, moved to HSE06's gap, without excitons, local fields, phonons or spin–orbit coupling", "program": "dft", "known_error": "In our test on PbTe, whose gap spin–orbit coupling nearly closes, this method falsely made it a solar cell of 28% efficiency."}, "notes": ["In a magnet one shift for all transitions is crude, and those within an ion's own shell, which colour many such crystals, are missing. Its magnetic order, with its orbitals, has less symmetry than the given structure, and so adds to any difference between polarisations. Domains, or warmth, would average that part out. With Pu, spin–orbit coupling could lower the edge by anything from almost nothing to about 1.2 eV, and no value from this spectrum is corrected for that. If p, d or f levels of Pu form a band edge, spin–orbit coupling mixes them, which can brighten a weak or forbidden transition, though not one that parity forbids, and can shrink the spread between polarisations. r²SCAN misplaces the f levels of Pu, so the transitions from or to them are unreliable.", "Spin–orbit coupling, which is left out, splits a partly filled f shell, and may change the gap and this spectrum markedly.", "The onsets share the error of HSE06's gap. We have no test on such magnets, and in our tests on four magnetic dioxides of actinides HSE06 missed the measured gap by 0.3 eV on average.", "Coordinates of k are in the reciprocal axes of the conventional cell.", "The remaining notes are on the crystal's structure and ground state.", "One compound that might be among its lowest competing phases, Pu₃O₃Se₂ (structure by analogy, space group Pnma, with 32 atoms in its primitive cell), went uncalculated, so the energy above the hull may be too low.", "A partly filled 5f shell has several states in r²SCAN, and a calculation can end in one that is up to 0.1 eV per atom above the lowest, with another gap and another ranking of the magnetic orders.", "r²SCAN puts the filled 5f levels of plutonium too high and the empty ones too low, so the real gap may be much wider than r²SCAN's.", "r²SCAN can choose the wrong magnetic order, or give one to a crystal that really has none."], "caution": "Some of these results are doubtful; see the notes after them.", "values": {"refractive_index_at_long_wavelengths": 4.57, "electronic_permittivity": 20.8, "refractive_index_at_589_nm": 3.01, "refractive_index_at_589_nm_by_polarisation": {"across c": 2.83, "along c": 3.34}, "birefringence_at_long_wavelengths": 1.067, "birefringence_at_589_nm": 0.601, "abbe_number": null, "onset_of_direct_absorption_at_1_per_μm_eV": 0.59, "onset_above_band_gap_eV": 0.23, "onset_of_direct_absorption_at_10_per_μm_eV": 0.76, "direct_absorption_at_589_nm_per_μm": 35, "efficiency_of_an_ideal_solar_cell_0.5_μm_thick_by_direct_absorption_percent": 7.4}, "structure": {"origin_choice": 2, "cell": {"a": 3.895, "c": 6.953}, "sites": [["Pu", "2c", 0.25, 0.25, 0.1828], ["O", "2a", 0.75, 0.25, 0], ["Se", "2c", 0.25, 0.25, 0.6306]], "relaxed_in": "r²SCAN", "starting_structure": "a calculated one from the Alexandria database"}, "ground_state": {"method": "r²SCAN", "program": "dft", "energy_above_hull_meV_per_atom": 0, "magnetic_order": "antiferromagnetic", "kind_of_order_is_decided_in_this_method": false}, "notes_on_the_results": {"notes": ["Spin–orbit coupling takes much of r²SCAN's gap, so this spectrum, which lacks it, may be far from the real one.", "Every transition is moved up by 0.24 eV, which makes the least direct gap 0.59 eV, as in HSE06. The band gap in HSE06 is 0.37 eV, and without phonons nothing is absorbed between the two.", "The transition across r²SCAN's least direct gap, at a point near k = (0.05, 0.01, 0.07), is weak: its Kane energy 2|p|²/m is 0.32 eV, as a mean over polarisations (0.33 across c and 0.28 along c). No transition at that point up to 3.0 eV higher has a mean Kane energy of 1 eV.", "Some polarisation reaches 1 per μm at 0.59 eV, and at 0.68 eV all of them do, a spread of 0.09 eV.", "Up to 8 eV, the mean ε₂, smoothed by 0.1 eV, has peaks of 22 at 1.0 eV, 9.9 at 2.4 eV and 9.5 at 7.2 eV.", "Light of 589 nm lies above the direct gap, so the index there is the real part of a complex one, which we haven't tested and which can change fast with the wavelength. The mean index doesn't rise from 656 nm to 486, where it is 2.65 and 2.38, so it has no Abbe number.", "Sunlight (AM1.5G) offers 67.3 mA/cm² above the band gap of 0.37 eV, of which a film 500 nm thick on a mirror, with no reflection at its front, absorbs 62.4 by direct transitions. With only the radiative loss of a perfect absorber with that gap, a film's efficiency would be 7.4%.", "The order of its spins splits polarisations that the given structure makes alike, so the spread of the onsets is unsure, and the birefringence may owe something to that order.", "Where absorption is strong near so narrow a direct gap, a small error in that gap changes the index greatly, even at long wavelengths. So the index, the permittivity and any birefringence may be far off.", "The remaining notes are on the crystal's structure and ground state.", "The ground state's moments on plutonium are the spins alone, without the orbital moments that spin–orbit coupling brings. The real moments on plutonium, and their order, may be quite different, or they may vanish.", "The magnetic order is undecided, since the lowest states are too close to rank with confidence.", "A distortion to a lower symmetry strains the crystal by up to 0.4% and shifts atoms by up to 0.04 Å, which is averaged out in the structure that is given."]}, "run_times": {"this_property": ["HSE06 single point with band energies, 3 runs (6 atoms, 64 k-points, spin-polarised): from 92 s to 6.9 min (both of those: bands at 3 k-points) on 16 vCPUs, summing to 11 min.", "PBEsol+U single point, 2 runs (6 atoms, 24 k-points, spin-polarised): 70 s to 1.8 min each on 4 vCPUs (Intel Xeon).", "PBEsol+U search for the lowest filling of the orbitals (6 atoms, 24 k-points, spin-polarised, light settings): 3.2 min on 4 vCPUs (Intel Xeon).", "r²SCAN single point with independent-particle optics, 2 runs (6 atoms, 810 k-points, spin-polarised): 94 s (1 k-point for the optics, 32 empty bands) and 4.8 min (46 empty bands, k·p interpolation between the k-points) on 16 vCPUs (AMD EPYC).", "Together these used 5.0 vCPU-hours."]}}